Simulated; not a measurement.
{"formula": "MgGaRhO4", "space_group": "Imma", "property": "Seebeck coefficient against doping and temperature", "of": {"carriers": "holes"}, "method": {"name": "Boltzmann equation at a constant relaxation time, on HSE06's bands with spin–orbit coupling, as our own script fitted them to its levels and r²SCAN's", "program": "The DFT code and BoltzTraP2 26.3.1", "known_error": "In our only tests with gaps over 1 eV in r²SCAN, on three oxides and TiCoSb, whose gaps reach 2.2 eV, it fell short of all 14 measured coefficients, typically by a third."}, "notes": ["BoltzTraP2 interpolated the bands from 130 k-points that symmetry leaves distinct, and misses further points near the edges by about 1 meV.", "Each mass is that of one parabolic band with as many holes and the same conductivity or Seebeck coefficient.", "The values without an axis are for grains of all orientations side by side.", "While one sign of carrier conducts, the coefficient depends on how the relaxation time changes with energy, and not on its length. The second set of values has scattering in proportion to the density of states, which in doped crystals missed measurements by more, nearly always falling short, and sometimes had the wrong sign.", "Doping only moves the Fermi level in the static crystal's bands, which is crude at 10²¹ per cm³. Phonon drag and polarons are left out, and whether the crystal can be so doped or so heated isn't calculated."], "caution": "Some of these results are doubtful; see the notes after them.", "structure": {"cell": {"a": 5.859, "b": 5.975, "c": 8.351}, "sites": [["Mg", "4c", 0.25, 0.25, 0.25], ["Ga", "4e", 0, 0.25, 0.637], ["Rh", "4a", 0, 0, 0], ["O", "8h", 0, 0.0114, 0.2457], ["O", "8i", 0.2409, 0.25, 0.0006]], "relaxed_in": "r²SCAN", "starting_structure": "a calculated one from the Alexandria database"}, "values": {"net_doping_per_cm3": [1e+18, 1e+19, 1e+20, 1e+21], "seebeck_coefficient_microvolt_per_K": {"300 K": [572, 375, 186, 56], "600 K": [664, 466, 271, 107], "900 K": [721, 523, 327, 150]}, "seebeck_coefficient_with_scattering_by_density_of_states_microvolt_per_K": {"300 K": [516, 321, 143, 28], "600 K": [607, 410, 217, 56], "900 K": [658, 460, 264, 85]}, "seebeck_coefficient_by_axis_microvolt_per_K": {"a": {"300 K": [566, 369, 181, 53], "600 K": [655, 457, 263, 96], "900 K": [708, 510, 314, 135]}, "b": {"300 K": [571, 374, 186, 56], "600 K": [664, 466, 272, 109], "900 K": [723, 525, 329, 153]}, "c": {"300 K": [577, 380, 191, 57], "600 K": [669, 471, 277, 113], "900 K": [728, 530, 334, 157]}}, "conductivity_over_relaxation_time_1e18_per_ohm_m_s": {"300 K": [0.015, 0.15, 1.5, 13], "600 K": [0.014, 0.14, 1.4, 12], "900 K": [0.013, 0.13, 1.2, 11]}, "conductivity_over_relaxation_time_by_axis_1e18_per_ohm_m_s": {"a": {"300 K": [0.014, 0.14, 1.4, 11], "600 K": [0.013, 0.13, 1.2, 10], "900 K": [0.011, 0.11, 1.1, 8.9]}, "b": {"300 K": [0.013, 0.13, 1.3, 12], "600 K": [0.012, 0.12, 1.2, 11], "900 K": [0.011, 0.11, 1.1, 9.8]}, "c": {"300 K": [0.018, 0.17, 1.8, 16], "600 K": [0.017, 0.17, 1.7, 16], "900 K": [0.016, 0.16, 1.6, 14]}}, "fermi_level_below_the_valence_band_top_eV": {"300 K": [-0.11, -0.05, 0.03, 0.18], "600 K": [-0.27, -0.15, -0.02, 0.16], "900 K": [-0.46, -0.28, -0.1, 0.13]}, "conductivity_mass_in_electron_masses": {"300 K": [1.9, 1.9, 1.9, 2.1], "600 K": [2.0, 2.0, 2.0, 2.3], "900 K": [2.2, 2.2, 2.3, 2.6]}, "seebeck_mass_in_electron_masses": {"300 K": [1.8, 1.8, 1.8, 1.9], "600 K": [1.9, 1.9, 1.9, 2.0], "900 K": [1.9, 1.9, 2.0, 2.0]}, "highest_power_factor_over_relaxation_time_1e10_W_per_m_K2_s": {"300 K": 5.5, "600 K": 15, "900 K": 25}, "doping_at_that_power_factor_per_cm3": {"300 K": 2e+20, "600 K": 6e+20, "900 K": 1e+21}, "seebeck_coefficient_at_that_power_factor_microvolt_per_K": {"300 K": 140, "600 K": 139, "900 K": 150}, "gap_of_these_bands_eV": 2.6}, "ground_state": {"method": "r²SCAN", "program": "dft", "energy_above_hull_meV_per_atom": 0, "magnetic_order": "none"}, "notes_on_the_results": {"notes": ["The bands are r²SCAN's, corrected by a fit to HSE06's own levels at 38 k-points. Near the edges the fit misses a point that is left out of it by about 4 meV, on average.", "The bands have a gap of 2.60 eV, against a gap of 1.07 eV in r²SCAN with spin–orbit coupling.", "Within 0.3 eV of their top, the valence bands have maxima at the zone-boundary point k = (0, 0, 1) (one valley). Here k is in the reciprocal axes of the conventional cell. Valleys with a barrier of under 15 meV between them count as one.", "The highest power factor is sought among the dopings of 10¹⁷ to 10²¹ per cm³ that give the coefficient the carriers' own sign, and leave the Fermi level within 0.5 eV of the gap. At 900 K it is still rising at one of those limits.", "The remaining notes are on the crystal's structure and ground state.", "In our tests on compounds of Rh, Ir, Pd, Pt or Au with oxygen or a halogen, so narrow a gap in r²SCAN was typically 45 to 65% narrower than HSE06's, which may itself be too wide."]}, "run_times": {"this_property": ["r²SCAN+SOC single point with band energies, 5 runs (14 atoms, 4×4×4 k-mesh): from 8 s (bands at 6 k-points) to 18 s (bands at 58 k-points) on 16 vCPUs (AMD EPYC), summing to 65 s.", "Gaussian-process model of a hybrid's correction to the bands, 3 runs: 1 to 2 s each on 4 vCPUs (AMD EPYC), summing to 4 s.", "HSE06+SOC single point with band energies, 2 runs (14 atoms, 3×3×3 k-mesh, light settings): 52 s (bands at 12 k-points) and 63 s (bands at 18 k-points) on 16 vCPUs (AMD EPYC).", "BoltzTraP2, band interpolation and Boltzmann transport (14 atoms, 8 bands, 130 irreducible k-points): 7 s on 4 vCPUs (AMD EPYC).", "BoltzTraP2, band interpolation and search for valleys (14 atoms, 8 bands, 130 irreducible k-points): 3 s on 4 vCPUs (AMD EPYC).", "Together these used 49 vCPU-minutes."]}}